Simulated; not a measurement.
{"formula": "Ba2VO(PO4)2", "space_group": "C2/c", "property": "core-level shift in X-ray photoemission", "of": {"line": "Ba 3d", "reference": "barium, in space group 229"}, "method": {"name": "r²SCAN without a U or spin–orbit coupling, with a core electron taken out of one atom in a supercell of 84 atoms, and the valence electrons relaxed (ΔSCF). Our own script subtracts the reference crystal's result", "program": "VASP 6.6.1, with our DFT code and pydefect 0.10.1 for a charged supercell's images", "known_error": "Our only tests on magnets were ten lines of Fe, Co, Ni, NiO, Co₃Sn₂S₂, CuBi₂O₄ and VN (to which r²SCAN gives moments), of which divalent Cu's lay 1.5 eV below the measured one, and the others from 0.7 below to 0.4 above, while in ionic oxides without moments most lines were about 1 eV too high."}, "notes": ["The hole leaves the supercell charged. The screening part includes a correction of +0.60 eV for its periodic images, with the electrons' permittivity of 3.0 to 3.2 that our DFT code gives in PBEsol+U.", "Counted from the valence band's top, as the known error's measurements of such crystals are too, a shift tells as much of that top as of the atom's charge. Counted from the Fermi level, as most spectra are, the line would lie higher by up to that top's real distance from the conduction band. The top is r²SCAN's, whose error differs between kinds of state, so a small shift between two crystals with unlike tops may be the functional's.", "A positive shift is a higher binding energy than the reference's. The initial-state part is from the level's depth in the ground state, and the screening part is positive where the hole is screened less well than in the reference. Satellites, vibrations and surfaces are left out.", "The level's depth is from the crystal's own cell, and the screening part from two runs of the supercell with the same settings, with the hole and without. There the hole's atom is a species of its own, and the others may have softer PAW files.", "The reference was calculated at its measured structure.", "The remaining notes are on the crystal's structure and ground state.", "A measured crystal that otherwise matches it is reported with a distortion to a lower symmetry, which the calculated one lacks.", "r²SCAN+U can choose the wrong magnetic order, or give one to a crystal that really has none.", "A U can give moments to a compound with one d electron that really has none, as it does the metal SrVO₃, and VO₂, whose ions really pair."], "caution": "The crystal's structure or ground state is in some doubt; see the notes after the results.", "values": {"binding_energy_from_the_valence_band_top_eV": 779.96, "binding_energy_shift_eV": -0.54, "initial_state_part_eV": -2.93, "screening_part_eV": 2.39, "counted_from": "the valence band's top", "reference_counted_from": "the Fermi level"}, "structure": {"cell": {"a": 17.633, "b": 5.483, "c": 9.453, "beta": 110.28}, "sites": [["Ba", "8f", 0.1628, 0.0183, 0.3271], ["V", "4e", 0, 0.5655, 0.25], ["P", "8f", 0.1306, 0.4687, 0.5743], ["O", "4e", 0, 0.8626, 0.25], ["O", "8f", 0.0557, 0.4008, 0.4351], ["O", "8f", 0.1037, 0.4867, 0.7149], ["O", "8f", 0.1693, 0.2901, 0.0581], ["O", "8f", 0.1909, 0.2571, 0.6016]], "relaxed_in": "r²SCAN+U (U = 1 eV on V)", "starting_structure": "a measured one from the Crystallography Open Database"}, "ground_state": {"method": "r²SCAN+U", "program": "our DFT code", "energy_above_hull_meV_per_atom": 0, "magnetic_order": "ferromagnetic", "kind_of_order_is_decided_in_this_method": false}, "notes_on_the_results": {"notes": ["The spins were started in the crystal's ferromagnetic order, but without its U. The reference, barium, is calculated with no moments allowed, so any shift includes what the moments themselves do.", "The remaining notes are on the crystal's structure and ground state.", "The crystal's relaxation began in space group C2 with 28 atoms in the primitive cell, and ended within 0.03 Å of the higher symmetry of space group C2/c.", "The magnetic order is undecided, since the lowest states are too close to rank with confidence."]}, "run_times": {"this_property": ["Our DFT code, PBEsol+U DFPT permittivity and Born charges with their ground state (28 atoms, 48 k-points, further k-points of its own for the field's response, spin-polarised): 81 s on 16 vCPUs (AMD EPYC).", "pydefect, image-charge correction: 1 s on 4 vCPUs (Intel Xeon).", "Its runs, timed or not, include those on its reference."]}}